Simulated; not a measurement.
{"formula": "Sr2Sn2As2P", "space_group": "C2/m", "property": "plasma frequency and Fermi velocity", "method": {"name": "r²SCAN+rVV10", "program": "The DFT code and BoltzTraP2 26.3.1", "known_error": "In our tests on 28 metals, its plasma frequencies missed the measured ones by 13% in the median and were mostly too high, most of all in the magnets Fe and FeSn, at 1.7 and 2.6 times the measured."}, "notes": ["BoltzTraP2 interpolated the bands from 314 irreducible k-points. The sums over the Fermi surface are at 300 K, without spin–orbit coupling. The plasma frequency is Drude's, unscreened. All electrons are taken to have one mean free path λ, which isn't calculated. Correlations that make electrons heavier are left out."], "structure": {"cell": {"a": 15.058, "b": 4.199, "c": 6.694, "beta": 107.14}, "sites": [["Sr", "4i", 0.3489, 0, 0.8252], ["Sn", "4i", 0.0741, 0, 0.6901], ["As", "4i", 0.3175, 0, 0.3211], ["P", "2a", 0, 0, 0]], "relaxed_in": "r²SCAN+rVV10", "starting_structure": "a calculated one from the Alexandria database"}, "values": {"plasma_frequency_eV": 2.73, "rms_fermi_velocity_1e5_m_per_s": 6.51, "resistivity_times_mean_free_path_1e-16_ohm_m2": 44.0, "lowest_plasma_frequency_eV": 1.49, "highest_plasma_frequency_eV": 3.73, "resistivity_times_mean_free_path_along_best_axis_1e-16_ohm_m2": 25.6, "resistivity_times_mean_free_path_along_worst_axis_1e-16_ohm_m2": 128}, "ground_state": {"method": "r²SCAN+rVV10", "program": "dft", "energy_above_hull_meV_per_atom": 63, "magnetic_order": "none"}, "notes_on_the_results": {"notes": ["The plasma frequency is 3.73 eV at 15° from c, 2.48 along b and 1.49 at 15° from the normal to the bc plane, with a root mean square of 2.73. On their own k-mesh, these sums have 0.19 states per eV and atom at the Fermi level.", "The resistivity times λ is 25.6 × 10⁻¹⁶ Ω m² at 15° from c, 46.9 along b and 128 at 15° from the normal to the bc plane, with a harmonic mean of 44.0."]}, "run_times": {"this_property": ["r²SCAN+rVV10 single point with band energies, 3 runs (7 atoms, 240 k-points): from 10 s (bands at 121 k-points) to 14 s (bands at 314 k-points) on 16 vCPUs (AMD EPYC), summing to 37 s.", "BoltzTraP2, band interpolation and Boltzmann transport, 2 runs (7 atoms, 2 bands): 3 s (121 irreducible k-points) and 3 s (314 irreducible k-points) on 4 vCPUs (AMD EPYC).", "Together these used 10 vCPU-minutes."]}}